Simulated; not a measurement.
{"formula": "Ag4Se", "space_group": "I4/m", "property": "optical response and colour of a metal", "method": {"name": "r²SCAN", "program": "dft", "known_error": "In our tests on 21 metals, its reflectance near 633 nm missed the measured one by 4 percentage points in the median, but by 19 to 28 in copper, TiN and AuAl₂, and in an earlier test by 38 in VN."}, "notes": ["The spectrum is that of independent particles, without local fields or spin–orbit coupling. The free electrons' damping isn't calculated, but taken as 0.1 eV. The transitions between bands are smeared by 0.1 eV, and their lifetimes, which would smooth peaks and dips, are left out.", "A reflectance is a flat surface's at normal incidence, and the colour is that of its mirror reflection in daylight. They and ε are means over polarisations. The film is free-standing and has that mean ε, and the sunlight is AM1.5G. The sphere is far smaller than the wavelength, and a value for a range is a mean over photon energy. The dip is the lowest clear local minimum from 390 to 750 nm, and its place is only rough.", "r²SCAN puts the filled d bands of Ag too high, so any transitions from them begin too low, in a true metal by some tenths of an eV.", "The lowest plasmon is taken as the first energy at which ε₁ rises through zero with an ε₂ under 2, or under 5 if that zero is sharp."], "values": {"unscreened_plasma_energy_of_free_electrons_eV": 3.31, "least_unscreened_plasma_energy_over_polarisations_eV": 2.69, "polarisation_of_plasmon_and_onset": "across c", "lowest_plasmon_eV": null, "interband_onset_eV": null, "reflectance_percent": {"450 nm": 46, "550 nm": 43, "633 nm": 45, "650 nm": 44}, "permittivity_at_633_nm": {"ε1": 3.7, "ε2": 14}, "dip_in_reflectance": {"wavelength_nm": 540, "reflectance_percent": 43}, "interband_ε2": {"0.5 eV": 25, "0.75 eV": 28, "1 eV": 27, "1.25 eV": 21, "1.5 eV": 17, "2 eV": 14, "3 eV": 12, "5 eV": 5.9}, "colour_CIELAB": {"L*": 72, "a*": 2, "b*": -3, "C*": 3}, "sunlight_absorbed_by_an_opaque_piece_percent": 50, "daylight_through_a_10_nm_film_percent": 32, "width_of_hyperbolic_range_eV": 0.0, "absorption_of_a_small_sphere_in_water_um2_per_um3": {"400 to 700 nm": 16, "700 to 1350 nm": 6.8}, "mean_interband_ε2_from_800_to_2500_nm": 24}, "structure": {"cell": {"a": 6.741, "c": 4.032}, "sites": [["Ag", "8h", 0.1935, 0.4051, 0], ["Se", "2a", 0, 0, 0]], "relaxed_in": "r²SCAN", "starting_structure": "a calculated one from the Alexandria database"}, "ground_state": {"method": "r²SCAN", "program": "dft", "energy_above_hull_meV_per_atom": 77, "magnetic_order": "none"}, "notes_on_the_results": {"notes": ["The free electrons' plasma energy is 3.31 eV (3.6 across c and 2.7 along c). The plasmon is given for light polarised across c, where the crystal conducts best. That polarisation's ε₁ first rises through zero at 0.68 eV, but with an ε₂ of 33 that is too damped to count as a plasmon. That polarisation has no plasmon up to 23 eV.", "For light polarised across c, the ε₂ of the transitions between bands is already over 1 at 0.3 eV, the lowest energy that is looked at, so no onset is given.", "At 633 nm, depending on the polarisation, it reflects 48% across c and 38% along c, a contrast of 9 points by the unrounded values.", "The absorption of a small sphere of it in water has no strong, clear peak between 0.5 and 5 eV, but rises to 76 μm² per μm³ by 5 eV. The sphere's plasmon needs ε₁ near −3.5 and a small ε₂.", "From 2.58 eV to 3.42 eV, ε₁ is negative for one polarisation and positive for another, and that is the widest of several such stretches. But to count as hyperbolic it has to be larger in size than ε₂ in both, and no such range is 0.05 eV wide. Within that stretch it comes nearest at 3.20 eV, where ε is −1.3 + 9.3i across c and 2.1 + 13i along c."]}, "run_times": {"this_property": ["r²SCAN single point with independent-particle optics (5 atoms, 768 k-points, 384-point k-mesh for the optics, 75 bands, k·p interpolation between the k-points): 33 s on 4 vCPUs (Intel Xeon)."]}}